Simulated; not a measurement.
{"formula": "Tl3AgMn2Se6", "space_group": "C2/m", "property": "Bader charges", "method": {"name": "r²SCAN, with Bader's analysis of the density", "program": "our DFT code", "known_error": "In our tests on over 100 crystals, our DFT code's and VASP's mean charges of an element differed by 0.01 e in the median, and by about 0.3 e at most, in perchlorates, where our DFT code's match a calculation with all the electrons."}, "notes": ["Sites are numbered by element in the order of the structure's list, and are given only where an element's atoms differ by 0.05 e or more.", "A Bader charge is not an oxidation state: in a salt it's usually smaller, and in an alloy it also counts how the atoms share the space.", "Our own script averages the atoms' charges, and gives any maximum of the density on a bond between two like atoms of a non-metal or metalloid to those atoms.", "Electrons between the atoms, as in an electride, count as an atom's unless the density has a maximum there.", "The values leave out spin–orbit coupling.", "The remaining notes are on the crystal's structure and ground state.", "Without a U, r²SCAN can turn an insulating sulfide or selenide with moments into a metal, as r²SCAN did GaV₄S₈ in our tests, though most such metals had no gap in HSE06 either.", "r²SCAN can give a metal moments that are too large, or that the real one lacks, and can choose the wrong order."], "structure": {"cell": {"a": 6.786, "b": 11.792, "c": 7.531, "beta": 107.3}, "sites": [["Tl", "2a", 0, 0, 0], ["Tl", "4g", 0, 0.3415, 0], ["Ag", "2d", 0, 0.5, 0.5], ["Mn", "4h", 0, 0.1685, 0.5], ["Se", "4i", 0.2064, 0, 0.6813], ["Se", "8j", 0.2443, 0.3204, 0.6964]], "relaxed_in": "r²SCAN", "starting_structure": "a calculated one from the Alexandria database"}, "values": {"mean_charges_e": {"Tl": 0.54, "Ag": 0.43, "Mn": 1.18, "Se": -0.73}, "charges_of_unlike_sites_e": {"Se1": -0.69, "Se2": -0.76}, "mean_basin_volumes_Å3": {"Tl": 27.6, "Ag": 18.8, "Mn": 11.4, "Se": 27.2}}, "ground_state": {"method": "r²SCAN", "program": "our DFT code", "energy_above_hull_meV_per_atom": 40, "magnetic_order": "ferromagnetic"}, "run_times": {"this_property": ["Our DFT code, r²SCAN single point with Bader charges (12 atoms, 360 k-points, spin-polarised): 2.1 min on 16 vCPUs (Intel Xeon)."]}}